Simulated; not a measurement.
{"formula": "Bi2NiRuO6", "space_group": "P2_1/c", "property": "magnetic ordering temperature, exchange couplings and magnons", "method": {"name": "r²SCAN linear response, with a classical Monte Carlo", "program": "The DFT code and UppASD 6.0.2"}, "notes": ["These values belong to the calculated collinear order, which may well not be the real one, and another order would have others.", "The spins are turned slightly, with all the electrons free to relax, and the energy is mapped on E = −Σ J e·e over pairs of unit vectors, so a positive J favours parallel spins.", "The response leaves out the U with which the crystal was relaxed.", "The model leaves out anisotropy, which can hold a collinear order against a small gain.", "The Curie–Weiss temperature is much rougher than an ordering temperature, and can have the wrong sign where couplings compete.", "A coupling's neighbours are the number of such pairs that an atom of its first site has, on average.", "With the same couplings, quantum spins S would have mean-field and Curie–Weiss temperatures (S + 1)/S times as large as these classical ones.", "An element's sites are numbered as they come in the structure.", "The values leave out spin–orbit coupling.", "The remaining notes are on the crystal's structure and ground state.", "The magnetic orders were compared without spin–orbit coupling, which is strong on Ru, and can change which is lowest.", "r²SCAN+U can choose the wrong magnetic order, or give one to a crystal that really has none."], "caution": "Some of these results are doubtful; see the notes after them.", "structure": {"cell": {"a": 5.454, "b": 5.725, "c": 9.469, "beta": 123.71}, "sites": [["Bi", "4e", 0.2327, 0.0653, 0.7313], ["Ni", "2a", 0, 0, 0], ["Ru", "2d", 0.5, 0, 0.5], ["O", "4e", 0.1529, 0.0342, 0.2532], ["O", "4e", 0.1988, 0.6797, 0.0233], ["O", "4e", 0.3634, 0.22, 0.0538]], "relaxed_in": "r²SCAN+U (U = 2.4 eV on Ni)", "starting_structure": "a calculated one from the Alexandria database"}, "values": {"neel_temperature_K": null, "mean_field_temperature_K": null, "curie_weiss_temperature_K": -152, "model_keeps_the_order": false, "magnon_bandwidth_meV": null, "mean_spins_with_what_they_induce_μB": {"Ni": 1.86, "Ru": 1.86}, "chief_couplings": [{"pair": "Ni–Ru", "distance_Å": 3.95, "neighbours": 4, "spins": "opposed", "J_meV": -6.79}, {"pair": "Ni–Ru", "distance_Å": 3.95, "neighbours": 2, "spins": "half opposed", "J_meV": -2.84}, {"pair": "Ni–Ni", "distance_Å": 5.45, "neighbours": 2, "spins": "parallel", "J_meV": -0.83}, {"pair": "Ni–Ni", "distance_Å": 7.91, "neighbours": 4, "spins": "parallel", "J_meV": -0.81}, {"pair": "Ru–Ru", "distance_Å": 5.53, "neighbours": 4, "spins": "half opposed", "J_meV": -2.92}, {"pair": "Ru–Ru", "distance_Å": 5.63, "neighbours": 4, "spins": "half opposed", "J_meV": 1.21}, {"pair": "Ru–Ru", "distance_Å": 5.73, "neighbours": 2, "spins": "parallel", "J_meV": -1.13}]}, "ground_state": {"method": "r²SCAN+U", "program": "dft", "energy_above_hull_meV_per_atom": 37, "magnetic_order": "antiferromagnetic"}, "notes_on_the_results": {"notes": ["In this calculation it is an insulator. The moment on O3 (0.15 μB) counts as induced, and not as a spin. Induced moments are by Hirshfeld's partitioning.", "All of one atom's couplings add up to: Ni +24.6, Ru +28.0 meV. In such a sum each counts as positive where it favours this order. The model fades them out between 7 and 14 Å, and each sum is of the faded ones, though the chief couplings are given whole. Pairs that the crystal's symmetry relates have different couplings in this order, which no Heisenberg model on a rigid lattice would give. The couplings are therefore averaged, and then add up to: Ni +23.1, Ru +25.8 meV. In the model, parallel spins lie 32 meV per spin above this order, with the structure held.", "Cooled in UppASD, the model ends in a spiral or canted state, 1.2 meV per spin below this order. That gain is 8.6% of the cooled state's energy. In that state the Ni–Ru pairs at 3.95 Å that are opposed in this order have a mean cosine of −0.78, and the Ni–Ru pairs at 3.95 Å that are parallel in this order have a mean cosine of −0.31. That is for the averaged couplings. With those that were calculated, a small turn lowers this order's energy.", "In a classical Monte Carlo (UppASD) the cooled state orders at 56 K, against 104 K in mean field. Since that state isn't the collinear order that was calculated, neither of its temperatures is given as a value. Couplings from small turns may not hold so far from the calculated order, so they suggest only that turning some spins would lower it.", "The response is on a k-mesh of 60 points, with a smearing of 0.05 eV.", "For Cr, Mn, Fe and Ni, r²SCAN's couplings are usually too strong (judging by Alaei et al., arXiv:2504.15764). Classical spins order too low, which partly hides that in the temperature.", "The remaining notes are on the crystal's structure and ground state.", "The ground state's band edges weren't searched for again with spin–orbit coupling, so its gap with that may be too wide.", "The crystal has moments on Ru, which has no U, and in our tests on such compounds the gap in r²SCAN+U was typically a third of HSE06's."]}, "run_times": {"this_property": ["r²SCAN single point (40 atoms, 32 k-points, spin-polarised, light settings): 24 s on 16 vCPUs (Intel Xeon).", "r²SCAN single point with exchange couplings (40 atoms, 60 k-points, spin-polarised): 20 min on 16 vCPUs (Intel Xeon).", "UppASD, classical Heisenberg Monte Carlo temperature scan with the model's ground state (8 spins and 728 couplings per cell, supercells of some thousands of spins): 4.8 min on 2 vCPUs (AMD EPYC).", "Together these used 5.6 vCPU-hours."]}}